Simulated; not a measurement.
{"formula": "CdGeP2", "space_group": "I-42d", "property": "phonon spectrum", "method": {"name": "harmonic phonons by finite displacements in r²SCAN", "program": "The DFT code for the forces and phonopy 4.13 for the interpolation, with our own scripts for the force constants and sums", "known_error": "In our tests of r²SCAN on insulators without moments, the highest optical frequency at Γ, without any longitudinal shift, was typically 1.3% from the measured one (91 crystals) and the entropy at 298 K 1.2% (62), with nine in ten within about 6 and 4%, but one soft polar mode was 30% too low."}, "notes": ["The force constants are from frozen waves at 4 distinct wavevectors, on a superlattice that is at least 11 Å across.", "The LO–TO splitting is from Born charges and ε∞ found by perturbation theory with r²SCAN.", "The optical frequencies at Γ are without the shift of the longitudinal modes.", "The sums over the modes are given whether or not the crystal survives to each temperature, and leave out anharmonicity and thermal expansion.", "An instability between the calculated wavevectors could be missed, as could a weak one to a uniform strain.", "The Debye temperature is that of a Debye spectrum with the same mean frequency, and can lie far from the usual one, which rests on the sound waves.", "The dispersion's lines are in the reciprocal axes of the conventional cell, and run from Γ up to the wave that doubles the primitive cell. A point with * is interpolated, which is least sure for the lowest branches, and can make a real mode imaginary. At ζ = 0 the longitudinal modes have their shift for that direction.", "Wavevectors q are in the reciprocal axes of the conventional cell.", "The remaining notes are on the crystal's structure and ground state.", "The gap in r²SCAN is typically 20 to 30% too narrow, by our tests."], "values": {"has_imaginary_modes": false, "highest_frequency_cm-1": 392, "optical_frequencies_at_gamma_cm-1": [65, 65, 85, 89, 120, 120, 179, 179, 222, 283, 283, 286, 296, 313, 345, 345, 348, 364, 370, 370, 383], "highest_longitudinal_frequency_at_gamma_cm-1": 392, "frequencies_at_zone_boundary_cm-1": {"q = (1/2, 1/2, 0)": [55, 55, 61, 61, 72, 72, 110, 110, 157, 157, 200, 200, 282, 282, 287, 287, 337, 337, 356, 356, 367, 367, 375, 375], "q = (0, 0, 1)": [56, 56, 68, 68, 71, 71, 98, 98, 151, 151, 198, 198, 278, 278, 296, 296, 342, 342, 355, 355, 370, 370, 376, 376], "q = (1/2, 0, 1/2)": [60, 60, 69, 79, 81, 95, 110, 114, 140, 156, 182, 191, 264, 280, 286, 301, 322, 343, 357, 359, 364, 375, 378, 383]}, "dispersion_cm-1": {"(ζ, 0, 0)": {"ζ = 0": [0, 0, 0, 65, 65, 85, 89, 120, 122, 179, 181, 222, 283, 286, 287, 296, 313, 345, 348, 356, 364, 370, 383, 384], "ζ = 1/4*": [40, 44, 66, 67, 69, 86, 91, 118, 120, 175, 178, 212, 273, 285, 288, 298, 316, 339, 354, 357, 364, 373, 382, 383], "ζ = 1/2*": [57, 66, 67, 73, 90, 100, 100, 114, 134, 163, 178, 194, 264, 280, 285, 301, 323, 340, 358, 358, 363, 377, 379, 382], "ζ = 3/4*": [59, 64, 69, 71, 79, 80, 102, 106, 153, 155, 186, 193, 269, 277, 291, 300, 334, 342, 355, 361, 366, 374, 376, 377], "ζ = 1": [56, 56, 68, 68, 71, 71, 98, 98, 151, 151, 198, 198, 278, 278, 296, 296, 342, 342, 355, 355, 370, 370, 376, 376]}, "(ζ, ζ, 0)": {"ζ = 0": [0, 0, 0, 65, 65, 85, 89, 120, 122, 179, 181, 222, 283, 286, 287, 296, 313, 345, 348, 356, 364, 370, 383, 384], "ζ = 1/8*": [28, 32, 50, 64, 69, 85, 90, 118, 121, 176, 180, 217, 280, 280, 292, 296, 314, 341, 352, 356, 364, 372, 379, 386], "ζ = 1/4*": [50, 57, 60, 66, 87, 87, 95, 112, 120, 171, 183, 209, 276, 278, 293, 295, 318, 341, 355, 355, 363, 375, 376, 385], "ζ = 3/8*": [56, 59, 64, 65, 75, 80, 101, 116, 136, 167, 191, 204, 277, 280, 289, 293, 326, 342, 355, 358, 359, 374, 377, 378], "ζ = 1/2": [55, 55, 61, 61, 72, 72, 110, 110, 157, 157, 200, 200, 282, 282, 287, 287, 337, 337, 356, 356, 367, 367, 375, 375]}, "(0, 0, ζ)": {"ζ = 0": [0, 0, 0, 65, 65, 85, 89, 120, 120, 179, 179, 222, 283, 283, 296, 305, 313, 345, 345, 348, 364, 370, 370, 392], "ζ = 1/4*": [19, 19, 36, 65, 65, 83, 90, 117, 117, 183, 183, 216, 282, 282, 296, 304, 316, 346, 346, 350, 364, 370, 370, 391], "ζ = 1/2*": [38, 38, 63, 66, 66, 78, 97, 109, 109, 190, 190, 201, 280, 280, 295, 301, 323, 350, 350, 353, 364, 370, 370, 388], "ζ = 3/4*": [51, 51, 66, 66, 70, 73, 102, 102, 121, 178, 196, 196, 279, 279, 295, 298, 332, 350, 354, 354, 368, 370, 370, 382], "ζ = 1": [56, 56, 68, 68, 71, 71, 98, 98, 151, 151, 198, 198, 278, 278, 296, 296, 342, 342, 355, 355, 370, 370, 376, 376]}}, "density_of_states": {"bin_width_cm-1": 20, "percent_of_modes": [0, 1, 6, 13, 6, 8, 2, 2, 4, 7, 1, 0, 0, 6, 10, 1, 4, 12, 14, 3]}, "mean_frequency_cm-1": 222, "mean_frequency_by_element_cm-1": {"Cd": 100, "Ge": 192, "P": 297}, "debye_temperature_of_the_mean_frequency_K": 425, "widest_gap_cm-1": 42, "branch_groups": [{"branches": 12, "range_cm-1": [0, 222], "kinetic_energy_percent": {"Cd": 46, "Ge": 38, "P": 16}}, {"branches": 4, "range_cm-1": [264, 305], "kinetic_energy_percent": {"P": 89}}, {"branches": 8, "range_cm-1": [313, 392], "kinetic_energy_percent": {"P": 82, "Ge": 17}}], "zero_point_energy_meV_per_atom": 41.2, "vibrational_free_energy_meV_per_atom": {"50 K": 41, "100 K": 37, "200 K": 20, "298 K": -6, "600 K": -128, "1000 K": -347}, "vibrational_entropy_J_per_K_mol_atoms": {"50 K": 3.8, "100 K": 10.2, "200 K": 21.5, "298 K": 29.8, "600 K": 46.2, "1000 K": 58.7}, "isochoric_heat_capacity_J_per_K_mol_atoms": {"50 K": 6.5, "100 K": 12.5, "200 K": 19.6, "298 K": 22.2, "600 K": 24.2, "1000 K": 24.7}, "isochoric_specific_heat_at_298_K_J_per_g_K": 0.36, "mean_on_site_force_constant_N_per_m": {"Cd": 97, "Ge": 204, "P": 176}, "rms_displacement_along_one_axis_at_298_K_Å": {"Cd": 0.112, "Ge": 0.085, "P": 0.091}, "rms_displacement_along_one_axis_at_0_K_Å": {"Cd": 0.044, "Ge": 0.041, "P": 0.049}, "rms_displacement_by_axis_at_298_K_Å": {"Cd": {"c": 0.117, "perpendicular to c": 0.109}, "Ge": {"c": 0.084, "perpendicular to c": 0.086}, "P": {"c": 0.094, "perpendicular to c": 0.089}}}, "measured": ["Measured: Debye temperature 340 K (chalcopyrite).", "Measured: Debye temperature 340 K (chalcopyrite, calorimetric, 0 K value, low-temperature specific heat).", "Measured: standard entropy 135.6 J/(mol K)."], "structure": {"cell": {"a": 5.76, "c": 10.828}, "sites": [["Cd", "4a", 0, 0, 0], ["Ge", "4b", 0, 0, 0.5], ["P", "8d", 0.2834, 0.25, 0.125]], "relaxed_in": "r²SCAN", "starting_structure": "a measured one from the Crystallography Open Database"}, "ground_state": {"method": "r²SCAN", "program": "dft", "energy_above_hull_meV_per_atom": 0, "magnetic_order": "none"}, "notes_on_the_results": {"notes": ["The zone's boundary is listed only where a wave doubles the cell. The softest mode there has 81% of its kinetic energy on Cd and 14% on P. Cd moves furthest."]}, "run_times": {"this_property": ["r²SCAN single point, 9 runs (8 atoms, 128 k-points): 9 to 14 s each on 4 vCPUs (AMD EPYC), summing to 2.0 min.", "r²SCAN single point, 23 runs (16 atoms, 64 k-points): 11 to 28 s each on 16 vCPUs, summing to 6.8 min.", "r²SCAN DFPT permittivity and Born charges with their ground state, 2 runs (8 atoms): 2.7 min (147 k-points, 256-point k-mesh for the field's response in a reduced basis) and 15 min (600 k-points, 1,152-point k-mesh for the field's response in a reduced basis) on 16 vCPUs (Intel Xeon).", "phonopy, phonon spectrum and thermal properties from given force constants (8 atoms): 1 s on 4 vCPUs (AMD EPYC).", "phonopy, phonon density of states from given force constants (8 atoms): 1 s on 4 vCPUs (AMD EPYC).", "phonopy, phonon dispersion from given force constants (8 atoms): 1 s on 4 vCPUs (AMD EPYC).", "Together these used 6.7 vCPU-hours."]}}